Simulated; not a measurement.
{"formula": "Sr2Si", "space_group": "Pnma", "property": "point defect", "of": {"defect": "Y on Sr's site", "site": ["Sr", "4c", 0.1506, 0.25, 0.5785]}, "method": {"name": "HSE06 supercell at one k-point, with the atoms held where r²SCAN left them after a search in PBEsol, and corrected for its size", "program": "VASP 6.6.1, with our DFT code for the band gap and the permittivities, and pydefect 0.10.1 for the correction", "known_error": "Twenty donors' levels were 0.13 eV from measured ones on average, but the eight deeper than 0.1 eV were 0.3 off and the worst 1.2."}, "notes": ["Charges from +1 to −1 were calculated, in a supercell of 48 atoms whose images lie 12.6 Å apart. There, at one mean-value k-point, away from Γ, VASP relaxed eleven defect structures with PBEsol, and then, with r²SCAN, the best at each charge that the defect held. A relaxation stops, often at its first step in the second functional, once it is predicted to gain under 4 meV more in the first or 8 meV in the second, and that gain is counted. One that runs out of steps may have up to 50 meV left. The size correction (after Kumagai and Oba) uses a static permittivity of 22 to 26 by axis. Of two sites it is on the one that is lowest at a charge of +1, by 0.66 eV in PBEsol. Its other charges were started only there, and on another site its levels may differ.", "Only the nearest neighbours are listed, so longer bonds may be left out.", "A shallow level's depth isn't the hybrid's own, since the model takes its mass and permittivity from the study in r²SCAN."], "caution": "Some of these results are doubtful; see the notes after them.", "structure": {"cell": {"a": 8.132, "b": 5.142, "c": 9.58}, "sites": [["Sr", "4c", 0.0187, 0.25, 0.1739], ["Sr", "4c", 0.1506, 0.25, 0.5785], ["Si", "4c", 0.2532, 0.25, 0.8985]], "relaxed_in": "r²SCAN", "starting_structure": "a measured one from the Crystallography Open Database"}, "values": {"host_band_gap_eV": 0.82, "stable_charges": [1, 0], "further_charges_may_be_stable": true, "transition_levels": [{"charges": "+1/0", "above_valence_band_eV": 0.82, "below_conduction_band_eV": 0.0, "kind": "shallow donor"}]}, "ground_state": {"method": "r²SCAN", "program": "our DFT code", "energy_above_hull_meV_per_atom": 0, "magnetic_order": "none"}, "notes_on_the_results": {"notes": ["VASP then ran HSE06 on two of the defect's structures and on the perfect cell, with the atoms held. Those are the states that were stable in r²SCAN or might become so, and the hybrid hasn't tested any other charge. The valence-band top is the perfect cell's highest level, moved by r²SCAN's step from its k-point to the true top, and the gap of 0.8 eV is HSE06's by our DFT code.", "As the Fermi level rises through the gap, the defect's charge goes from +1 to 0. (+1/0) is shallow: no deeper state of its electron was found, and a hydrogen-like model with a calculated band mass of 0.28 free-electron masses binds it by under 0.01 eV. No negative state was found to be stable in the gap.", "Counting from the valence-band top, the study from r²SCAN's energies, in the same gap, has (+1/0) shallow, under 0.01 eV from the conduction-band bottom by a hydrogen-like model.", "At a charge of +1, it has 4 Si at 2.97 to 3.00 Å and 7 Sr at 3.72 to 3.87 Å, where Sr had 4 Si at 3.18 to 3.24 Å and 7 Sr at 3.76 to 3.86 Å.", "At a charge of −1 the extra electrons spread widely from each of the search's usual starting structures that settled in PBEsol, whose conduction band lies too low. So four distorted starting structures were relaxed again at a k-point where that band lies 0.17 eV higher. None gave a settled structure with those electrons localised in the gap. A DX centre isn't ruled out.", "The remaining notes are on the crystal's structure and ground state.", "At its size, the gap in r²SCAN is typically 20 to 40% too narrow, by our tests, and can be under half the real one."]}, "run_times": {"this_property": ["Our DFT code, r²SCAN single point (12 atoms, 24 k-points): 4 s on 4 vCPUs (Intel Xeon 6975P-C).", "Our DFT code, HSE06 single point with band energies (12 atoms, 54 k-points, bands at 3 k-points): 86 s on 32 vCPUs (AMD EPYC).", "Our DFT code, r²SCAN single point with band energies (12 atoms, 54 k-points, bands at 4 k-points): 6 s on 4 vCPUs (AMD EPYC 9R45).", "Our DFT code, r²SCAN DFPT Γ-point phonons, permittivity and Born charges with their ground state (12 atoms, 108 k-points, further k-points of its own for the field's response): 5.6 min on 4 vCPUs (Intel Xeon 6975P-C).", "pydefect, finite-size charge corrections, 11 runs: 2 to 3 s each on 4 vCPUs (AMD EPYC), summing to 28 s.", "Its runs, timed or not, include those on the perfect crystal, and the semilocal search for the defect's structures."]}}